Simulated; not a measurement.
{"film": "amorphous In–Zn oxide (In:Zn = 2:1)", "defect": "one N in place of an O", "series": "N atoms in place of O in amorphous In–Zn oxide (In:Zn = 2:1), from site to site", "method": "Plane-wave PAW DFT in our DFT code, at the one k-point (¼, ¼, ¼) and at the film's own fixed lattice. r²SCAN found the structures, with the middle of a smooth cutoff at 330 eV in the searches and then at 540 eV. HSE06, DD-PBE0 and HISS are single points at those structures, at 510 eV. DD-PBE0 has 1/ε∞ = 0.246 of exact exchange, by the film's calculated ε∞, and HISS is a double range-separated hybrid. An even number of electrons was relaxed without spin, and then tested for a lower magnetic state in r²SCAN, but not in the hybrids. \"HSE06, relaxed\" is no single point, but has each structure converged again in HSE06. At each charge DFT relaxed starting structures about the site. Where a first round of those gave a form of the wanted sort, with an even number of electrons, a learned potential proposed more. The lowest form of that sort was taken, which needn't be the lowest in the cell. Where hops were searched, it then settled, step by step, into any lower minimum that it reaches with its charge kept, either over less than 0.2 eV or, if that minimum is no hop away, by a way no higher than its lowest hop. The film wasn't annealed about it. At −1 it's the ion N³⁻ at the chosen O's site, or within 2.5 Å of it. At 0 that N has one hole, and at +1 it's bonded to a neighbouring O, wherever the two then lie. A lone N with two holes, or one that is bonded to several O, wasn't searched. A single hole counts as trapped if two atoms have at least 0.45 of its spin in r²SCAN, by Hirshfeld's moments. r²SCAN tends to spread a hole, and to distort the film too little about it. It may find none where a hybrid would, and the hybrids' single points may bind one too weakly. That, or a missed form, would make the correlation energy U too low. A formation energy has the Fermi level at the same method's conduction edge, counts N from ½N₂ and O from ½O₂ at rest, and has Kumagai and Oba's correction for a charge's images. A level (q/q′) is the Fermi level at which those charges' lowest forms tie. Unless they say otherwise, levels are counted from the same method's conduction edge in the perfect cell, with its atoms at rest, so a positive one is in the band. The valence edge is that cell's highest filled level, and a level under it means that the holes would rather be in the band. Two charges' forms may lie at different places, and what is calculated from both then includes the energy of that move. The edges are from a 2×2×2 mesh through Γ. Electrons that spread over more than a quarter of the atoms are the band's, and give no value. Atoms' charges and spins, lengths and harmonic wavenumbers are r²SCAN's, the last with all but the defect's own atoms held. A free energy adds the ideal gases, those atoms' modes and an O₂'s spin states, less the chosen O's three modes for each O of the film that those atoms include or replace, and no other change in the film's vibrations or edges. To see whether the glass itself had relaxed, each of r²SCAN's forms was undone and relaxed, which can miss a gain. A form one hop away wasn't, and may include one. It's the end of a hop that was recorded, and others may end lower. In, Ga and Zn count as bonded to O, F or N within 2.65, 2.35 and 2.5 Å, and to Cl within 0.35 more. Two anions are bonded within 2.1 Å, or 2.3 with Cl. A metal's count of O leaves out an added O₂. Its bond to O is broken or made if it passes that length by 0.15 Å on both sides. Coordinates are in Å from the middle of the defect's anions, or from the O that has most of a lone hole, as are a form's distances to the chosen site and to other forms. The film's change leaves out any atom that is added or taken out, with its bonds.", "film's_making": "The film is modelled by 8 cubic, periodic and stoichiometric cells of 168 atoms, with no surface and no hydrogen of their own. A learned potential cooled each from a melt, at 30 K/ps from 1,900 to 700 K, at no pressure. Most compositions were cooled more slowly, but those like this one then tend to crystallise. r²SCAN relaxed the cells to zero pressure, though a cube keeps a shear stress of about 1 GPa, and aged them: it put a vacancy (neutral, and +2) or a proton at each O, or a hydride beside each metal atom, relaxed, undid that and relaxed again, and kept any form that was over 0.04 eV lower with no O–O or metal–metal bond. A wider search can still find lower ones. A sputtered or ALD film isn't made so, and its structure may differ.", "known_errors": "At 30 sites of ten such defects in three compositions, r²SCAN's search was repeated with up to twice the starts and other random shakes. Of their 55 forms, 51 kept their energy within 0.05 eV. The other four differed by 0.3 to 0.5 eV (20 to 35% of r²SCAN's mean gap), two each way, so a search can miss a lower form. In cells four times as large, relaxed again in r²SCAN at the lower cutoff and with no new search, 55 formation energies moved by 0.13 eV, and 39 levels by 0.12 (root mean squares; both about 9% of that gap). Those of charged added O, of two holes and of two trapped electrons moved by up to 0.5. At the same structures, 16 r²SCAN levels differed in VASP by 0.04 eV, and 47 formation energies by 0.08 (root mean squares; 3 and 6% of that gap). From each method's conduction edge, 27 two-electron levels of added O, and of N, F or Cl in an O's place, lay on average 0.60 eV higher in r²SCAN than in the RPA with G₀W₀'s edge, and 0.42 higher in HSE06 (20 and 14% of G₀W₀'s gap). DD-PBE0's and HISS's differed from the RPA's by 2 and 4% of it (root mean squares).", "lab_check": "No energy or level of this defect in an amorphous film was compared with a measurement, so those and their trends with composition are unchecked. In crystals, the enthalpies of making Zn₃N₂, GaN and InN from their metals' oxides and N₂, with O₂ given off, were compared with measured ones, at 298 K and with r²SCAN's harmonic modes. HSE06's were 8% too low (0.39 eV for each N; a root mean square), which misses our bar of 0.2 eV, DD-PBE0's 8%, r²SCAN's 6% and HISS's 3%. HSE06's changes between metals were off by 22% of the measured changes, within our bar of 50%. In crystalline ZnO, the (0/−1) level's depth under the conduction edge was compared with a measured optical threshold. HSE06's was 45% too shallow (0.95 eV), which misses our bar of 0.3 eV, r²SCAN's 72%, DD-PBE0's 30% and HISS's 27%, though a threshold can overstate a level's depth. There HSE06 puts most of the neutral form's hole on N, as is observed. The level's change between oxides is unchecked. HSE06's gap of amorphous InGaZnO₄ is 21% under measured ones, and DD-PBE0's and HISS's are 8 to 9% over.", "cell": {"atoms": "In48 Zn24 O96", "side_Å": 13.0, "film's_density_g/cm³": 6.48}, "site": "cell 2, site 156 (In3Zn), an O that was chosen at random, apart from its cell's others", "that_O_in_the_perfect_film": {"its_metals_(and_how_many_O_each_has)": "Zn at 2.09 Å (4 O), In at 2.15 Å (6 O), In at 2.17 Å (5 O), In at 2.21 Å (6 O)", "Bader_charge_e": -1.28, "electron's_potential_energy_over_the_mean_at_O_eV": -0.01, "atoms_within_3.5_Å_of_it_xyz": "O 0.00 0.00 0.00; Zn -1.69 1.05 -0.66; In 0.41 -1.24 -1.71; In -0.97 -0.34 1.91; In 1.32 1.76 -0.19; O -0.43 2.36 -1.24; O -2.10 1.42 1.31; O -1.34 -2.31 1.25; O 1.37 0.57 -2.57; O -1.78 -1.32 -2.05; O 2.01 1.27 1.93; O 2.47 -1.68 -1.29; Zn 1.77 -0.44 2.70; O 1.66 -2.30 1.69; Zn 0.21 -3.26 0.72"}, "cell's_gap_eV": {"r²SCAN": 0.71, "HSE06": 1.81, "DD-PBE0": 2.46, "HISS": 2.69, "HSE06, relaxed": 1.94}, "calculated_static_permittivity_in_the_correction": 14.2, "charges": [{"charge": "+1", "starting_structures": "33", "it_is": "N bonded to an O", "bonds": ["O–N at 1.549 Å"], "its_anions": [{"atom": "O", "its_metals_(and_how_many_O_each_has)": "Zn at 2.18 Å (4 O), Zn at 2.21 Å (4 O), In at 2.21 Å (5 O)", "Bader_charge_e": -0.92}, {"atom": "N", "its_metals_(and_how_many_O_each_has)": "In at 2.21 Å (4 O), In at 2.22 Å (5 O), In at 2.25 Å (5 O)", "Bader_charge_e": -0.88}], "from_the_chosen_site_Å": 1.41, "film's_change": {"furthest_move": "O by 1.19 Å", "move_over_0.5_Å": "5 O and 1 Zn", "bonds_broken": "3 In–O and 1 Zn–O", "bonds_made": "2 In–O and 1 Zn–O"}, "atoms_within_3.5_Å_xyz": "O 0.41 -0.53 0.40; N -0.41 0.53 -0.40; In -1.90 0.51 1.22; Zn -0.76 -2.32 -0.04; Zn 0.90 0.65 2.20; In -0.50 -0.35 -2.44; In 2.39 -1.21 -0.29; In 0.50 2.55 -0.75; O -2.33 -1.48 0.55; O 1.57 -0.91 -2.19; O 1.39 2.30 1.41; O -0.84 0.84 2.96; O -0.84 -2.50 -2.08; O 2.52 2.00 -1.14", "its_own_atoms'_wavenumbers_cm⁻¹": [718, 555, 518, 393, 311, 282], "highest_filled_Kohn–Sham_level,_where_it's_over_the_valence_edge_and_lies_at_the_defect,_from_the_conduction_edge_eV": {"HSE06, relaxed": -1.73}, "formation_energy_eV": {"r²SCAN": 4.72, "HSE06": 4.68, "DD-PBE0": 4.98, "HISS": 5.13, "HSE06, relaxed": 4.78}, "of_which_the_images'_correction_in_r²SCAN_eV": 0.07, "to_add_for_a_free_energy_eV": {"against": "1 bar of N₂ and 0.2 bar of O₂"}}, {"charge": "0", "starting_structures": "8, of which 1 shared their charge with a band, or had no bond to hold it", "its_anions": [{"atom": "N", "its_metals_(and_how_many_O_each_has)": "Zn at 2.09 Å (3 O), In at 2.18 Å (5 O), In at 2.20 Å (5 O), In at 2.21 Å (4 O)", "Bader_charge_e": -1.22, "spin": 0.59}], "atoms_with_at_least_0.1_of_the_hole's_spin": [{"atom": "N", "its_metals_(and_how_many_O_each_has)": "Zn at 2.09 Å (3 O), In at 2.18 Å (5 O), In at 2.20 Å (5 O), In at 2.21 Å (4 O)", "Bader_charge_e": -1.22, "spin": 0.59, "is_the_defect's_own_atom": true}, {"atom": "O", "its_metals_(and_how_many_O_each_has)": "Zn at 1.91 Å (3 O), Zn at 2.00 Å (5 O), Zn at 2.02 Å (5 O), In at 2.17 Å (5 O)", "Bader_charge_e": -1.23, "spin": 0.16, "from_the_first_Å": 2.61, "is_the_defect's_own_atom": false}], "from_the_chosen_site_Å": 0.03, "film's_change": {"furthest_move": "O by 0.71 Å", "move_over_0.5_Å": "1 O", "bonds_made": "1 In–O"}, "atoms_within_3.5_Å_xyz": "N 0.00 0.00 0.00; Zn -1.74 0.97 -0.64; In 0.39 -1.25 -1.75; In 1.35 1.74 -0.16; In -1.04 -0.34 1.92; O -0.46 2.25 -1.24; O -2.18 1.42 1.32; O -1.40 -2.34 1.25; O 1.38 0.54 -2.64; O -1.84 -1.35 -2.06; O 2.05 1.30 1.98; O 1.61 -2.27 1.67; Zn 1.72 -0.41 2.74; O 2.45 -1.77 -1.33; Zn 0.17 -3.25 0.73", "formation_energy_eV": {"r²SCAN": 4.61, "HSE06": 4.67, "DD-PBE0": 4.68, "HISS": 4.75, "HSE06, relaxed": 4.71}}, {"charge": "−1", "starting_structures": "25", "it_is": "a nitride ion", "its_anions": [{"atom": "N", "its_metals_(and_how_many_O_each_has)": "Zn at 2.02 Å (3 O), In at 2.11 Å (5 O), In at 2.12 Å (4 O), In at 2.16 Å (5 O)", "Bader_charge_e": -1.5}], "from_the_chosen_site_Å": 0.03, "film's_change": {"furthest_move": "O by 0.74 Å", "move_over_0.5_Å": "1 O", "bonds_made": "1 In–O"}, "atoms_within_3.5_Å_xyz": "N 0.00 0.00 0.00; Zn -1.62 1.02 -0.65; In 0.41 -1.22 -1.68; In -0.98 -0.36 1.85; In 1.30 1.72 -0.15; O -0.42 2.43 -1.25; O -2.13 1.49 1.36; O 1.41 0.58 -2.63; O -1.43 -2.39 1.23; O -1.82 -1.35 -2.09; O 2.08 1.32 2.00; Zn 1.73 -0.39 2.73; Zn 0.20 -3.21 0.73; O 1.67 -2.30 1.69; O 2.50 -1.74 -1.34", "its_own_atoms'_wavenumbers_cm⁻¹": [640, 557, 423], "highest_filled_Kohn–Sham_level,_where_it's_over_the_valence_edge_and_lies_at_the_defect,_from_the_conduction_edge_eV": {"r²SCAN": -0.08, "HSE06": -0.97, "DD-PBE0": -1.62, "HISS": -1.72, "HSE06, relaxed": -1.05}, "formation_energy_eV": {"r²SCAN": 4.57, "HSE06": 4.28, "DD-PBE0": 4.01, "HISS": 4.0, "HSE06, relaxed": 4.32}, "of_which_the_images'_correction_in_r²SCAN_eV": 0.09, "to_add_for_a_free_energy_eV": {"against": "1 bar of N₂ and 0.2 bar of O₂", "100 °C": -0.05}}], "between_the_charges'_forms_in_r²SCAN_Å": {"+1 and 0": 1.4, "+1 and −1": 1.4, "0 and −1": 0.1}, "levels_from_the_conduction_edge_eV": {"(+1/−1)": {"r²SCAN": -0.07, "HSE06": -0.2, "DD-PBE0": -0.49, "HISS": -0.57, "HSE06, relaxed": -0.23}, "(+1/0)": {"r²SCAN": -0.11, "HSE06": -0.01, "DD-PBE0": -0.3, "HISS": -0.38, "HSE06, relaxed": -0.07}, "(0/−1)": {"r²SCAN": -0.03, "HSE06": -0.39, "DD-PBE0": -0.67, "HISS": -0.75, "HSE06, relaxed": -0.39}}, "those_levels_over_the_valence_edge_eV": {"(+1/−1)": {"r²SCAN": 0.64, "HSE06": 1.61, "DD-PBE0": 1.98, "HISS": 2.13, "HSE06, relaxed": 1.71}, "(+1/0)": {"r²SCAN": 0.61, "HSE06": 1.8, "DD-PBE0": 2.16, "HISS": 2.31, "HSE06, relaxed": 1.87}, "(0/−1)": {"r²SCAN": 0.68, "HSE06": 1.43, "DD-PBE0": 1.79, "HISS": 1.94, "HSE06, relaxed": 1.56}}, "correlation_energy_U,_the_second_electron's_level_less_the_first's_eV": {"r²SCAN": 0.07, "HSE06": -0.38, "DD-PBE0": -0.38, "HISS": -0.38, "HSE06, relaxed": -0.32}, "stablest_of_these_charges_at_the_conduction_edge,_before_any_hop": {"r²SCAN": "−1", "HSE06": "−1", "DD-PBE0": "−1", "HISS": "−1", "HSE06, relaxed": "−1"}, "those_methods_agree_on_it": true, "formation_energy_of_this_site's_bare_vacancy,_before_any_settling_elsewhere,_by_charge_eV": {"+2": {"r²SCAN": 2.82, "HSE06": 2.99, "DD-PBE0": 3.57, "HISS": 4.12, "HSE06, relaxed": 3.1}}, "energy_of_filling_it_from_½N₂,_with_electrons_at_the_conduction_edge_eV": {"from charge +2 to −1": {"r²SCAN": 1.76, "HSE06": 1.29, "DD-PBE0": 0.44, "HISS": -0.12, "HSE06, relaxed": 1.23}}, "repeats": [{"method": "r²SCAN in VASP 6.6.1, with its usual PAW potentials (In_d, Ga_d, Zn, O and N), at 600 eV and at the same k-point and structures. Where a filled level lies within 0.5 eV of the conduction edge, the lower of a singlet and a triplet is taken. A charged cell's PBEsol start warns of BRMIX, as it begins from neutral atoms. The gases, the alignment, the gap and the edge are VASP's own, the last two from a run at Γ alone.", "cell's_gap_eV": 0.67, "formation_energy_by_charge_eV": {"+1": 4.76, "−1": 4.58}, "level_(+1/−1)_from_the_conduction_edge_eV": -0.09}], "notes": ["At charge −1, in r²SCAN, the highest filled level lies over the conduction edge or within 0.3 eV of it, so in a larger cell the band may take its electrons.", "HSE06's relaxation of the perfect film moved an atom by 0.8 Å, so its formation energies may include a change of the film's own."], "note_on_the_runs": "A run of rough relaxations has up to four, with the time of all and the steps of the longest.", "run_times": ["rough r²SCAN relaxations of a search, in our DFT code, 34 runs (168 atoms): 47 to 1,986 s each on 4 vCPUs (AMD EPYC, Intel Xeon).", "relaxations with a learned potential, and not DFT, 2 runs (168 atoms): 6 to 8 s each on one shared H100.", "r²SCAN relaxation and single point, in our DFT code, 7 runs (168 atoms): 164 to 504 s each on 8 vCPUs (AMD EPYC, Intel Xeon).", "single points in HSE06, DD-PBE0, HISS, with the search for lower states, in our DFT code, 3 runs (168 atoms): 43 to 150 s each on one H100.", "HSE06 relaxation and single point, in our DFT code, 3 runs (168 atoms): 21 to 54 s each on one H100.", "r²SCAN force constants by finite differences, in our DFT code, 3 runs (168 atoms): 171 to 500 s each on 8 vCPUs (AMD EPYC, Intel Xeon).", "the molecule N₂ in each method, with its modes, in our DFT code (2 atoms): 221 s on 8 vCPUs (AMD EPYC 9755).", "the molecule O₂ in each method, in our DFT code (2 atoms): 246 s on 8 vCPUs (AMD EPYC).", "single points in HSE06, DD-PBE0, HISS, with the search for lower states, in our DFT code (168 atoms): 50 s on one H200.", "HSE06 relaxation and single point, in our DFT code (168 atoms): 26 s on one H200.", "single points in r²SCAN, HSE06, DD-PBE0, HISS, with the search for lower states, in our DFT code (168 atoms): 145 s on one H200.", "single points in HSE06, with the search for lower states, in our DFT code (168 atoms): 40 s on one H200."]}